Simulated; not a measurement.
{"formula": "Ba3YTi2O9", "space_group": "P-3m1", "property": "orbital make-up of the electronic states", "method": {"name": "r²SCAN, with Löwdin's projections of the states", "program": "our DFT code", "known_error": "In our tests on 61 crystals, our DFT code and VASP agreed within 0.05 eV on a centre and 1 point on a share nine times in ten, but another choice of orbitals often changes a share by 10 to 60% of itself, and typically moves a centre by 0.1 eV, or by 0.3 for an early metal's d and 0.7 for a metal's p."}, "notes": ["Our DFT code projects the states on free atoms' orbitals, made orthogonal by Löwdin's method, and our own script averages over energy, so counts and shares are approximate.", "A shell's centre is the mean energy of the middle 80% of its filled states, over all its element's atoms, and its marks are the means around their 10% and 90% points. Its count includes its share of the bonds, so a formally empty shell has one too.", "What a shell has below the lowest energy that is counted, as in the 2s bands of N, O and F, is left out, so its count can be short.", "Energies are from the Fermi level, and states are counted down to −12 eV, or −17 for Ba 5p. A shell may have gaps between its marks, so its centre is a mean and needn't be a level. Weight in a distant band can pull a mark far out, and the centre too.", "Densities of states are of both spins, and are converged to about 5%, except beside narrow peaks and in dips. Those at the Fermi level are averaged over about 0.1 eV, so beside a steep edge they take in its tail.", "The rest of the states lies in shells that aren't named, such as most elements' outer s, or in no orbital, as between the atoms. Most metals' empty p shells aren't projected on, so their neighbours' counts and shares take in part of that weight.", "The empty d shell of Ba is projected on for the shares, and not for the counts.", "The d shells of Ba and Y are wide enough to take in part of the neighbours' states, so their weight in the filled states and at the Fermi level can be too high.", "These states are calculated without spin–orbit coupling, which would split Ba 5p.", "The remaining notes are on the crystal's structure and ground state.", "r²SCAN can give a metal moments that are too large, or that the real one lacks, and can choose the wrong order."], "caution": "The crystal's structure or ground state is in some doubt; see the notes after the results.", "structure": {"cell": {"a": 5.834, "c": 7.204}, "sites": [["Ba", "1a", 0, 0, 0], ["Ba", "2d", "1/3", "2/3", 0.32], ["Y", "1b", 0, 0, 0.5], ["Ti", "2d", "1/3", "2/3", 0.828], ["O", "3e", 0.5, 0, 0], ["O", "6i", 0.1767, 0.8233, 0.6842]], "relaxed_in": "r²SCAN", "starting_structure": "a calculated one from the Alexandria database"}, "values": {"filled_shells": {"Ba 5p": {"electrons_per_atom": 5.9, "centre_eV": -10.51, "lower_mark_eV": -10.8, "upper_mark_eV": -9.4}, "Y 4d": {"electrons_per_atom": 1.3, "centre_eV": -2.53, "lower_mark_eV": -5.9, "upper_mark_eV": -1.1}, "Ti 3d": {"electrons_per_atom": 2.0, "centre_eV": -2.78, "lower_mark_eV": -3.5, "upper_mark_eV": -1.8}, "O 2p": {"electrons_per_atom": 5.0, "centre_eV": -1.81, "lower_mark_eV": -3.3, "upper_mark_eV": -0.5}}, "states_at_the_fermi_level_per_eV_per_atom": 0.33, "mean_states_per_eV_per_atom_in_ranges_from_the_fermi_level": {"−1.5 to 0 eV": 0.92, "−0.3 to 0 eV": 0.48, "0 to 0.3 eV": 0.22, "0 to 1.5 eV": 0.044}, "shares_at_the_fermi_level_percent": {"O 2p": 96, "Ba 5d": 2, "the rest": 2}, "states_at_the_fermi_level_per_eV_per_atom_of_its_element": {"Ba 5d": 0.036, "Y 4d": 0.007, "Ti 3d": 0.008, "O 2p": 0.53}}, "ground_state": {"method": "r²SCAN", "program": "our DFT code", "energy_above_hull_meV_per_atom": 44, "magnetic_order": "ferromagnetic", "kind_of_order_is_decided_in_this_method": false}, "notes_on_the_results": {"notes": ["Within 1.5 eV of the Fermi level the density of states, per eV and atom and averaged over about 0.1 eV, is highest (1.29) at −0.85 eV. It stays above half of that from −1.58 to −0.23 eV, which reaches beyond those 1.5 eV. Within 1.5 eV of the Fermi level it is lowest (0.000) at the upper end of that range.", "The remaining notes are on the crystal's structure and ground state.", "The magnetic order is undecided, since the lowest states are too close to rank with confidence.", "The ground state's Fermi level lies about 0.2 eV below a gap of about 2.9 eV, with 1 hole between them for every 15 atoms. The crystal's carriers and moments are those of holes in its anions' p bands. A functional without exact exchange spreads such holes too far, and so can a hybrid on the same symmetric structure. A real crystal would probably trap them, on single anions or in bonds between two, and not be a magnetic metal."]}, "run_times": {"this_property": ["Our DFT code, r²SCAN single point with density of states, 2 runs (15 atoms, 245 k-points, 1,521-point k-mesh for the density of states, spin-polarised): 44 to 50 s each on 16 vCPUs (AMD EPYC).", "Of these, the runs added for the analysis of the shells (methods run: r²SCAN) used 12 vCPU-minutes.", "Of these, the runs added for the analysis of the Fermi level (methods run: r²SCAN) used 13 vCPU-minutes.", "A calculation may also rest on runs that weren't added for it."]}}